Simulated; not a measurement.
{"formula": "Sr4NiSb3O12", "space_group": "Im-3m", "property": "band gap", "method": {"name": "HSE06, without phonons or spin–orbit coupling", "program": "dft", "known_error": "In our tests HSE06 left no gap in two magnets that are measured to have one of about 1 eV or more."}, "notes": ["The calculation keeps the crystal's symmetry, so it could miss a gap that needs orbitals or charges to order, or atoms to pair.", "The remaining notes are on the crystal's structure and ground state.", "r²SCAN+U can choose the wrong magnetic order, or give one to a crystal that really has none."], "caution": "The crystal's structure or ground state is in some doubt; see the notes after the results.", "structure": {"cell": {"a": 8.088}, "sites": [["Sr", "8c", 0.25, 0.25, 0.25], ["Ni", "2a", 0, 0, 0], ["Sb", "6b", 0, 0.5, 0.5], ["O", "12d", 0.25, 0, 0.5], ["O", "12e", 0.2577, 0, 0]], "relaxed_in": "r²SCAN+U (U = 2.4 eV on Ni)", "starting_structure": "a calculated one from the Alexandria database"}, "values": {"band_gap_eV": 0.0, "sizes_of_the_largest_moments_within_atomic_spheres_μB": {"Ni": 1.71}}, "ground_state": {"method": "r²SCAN+U", "program": "dft", "energy_above_hull_meV_per_atom": 82, "band_gap_eV": 0.0, "band_gap_with_spin_orbit_eV": 0.0, "magnetic_order": "ferromagnetic"}, "notes_on_the_results": {"notes": ["Neither spin has a gap at the Fermi level in HSE06.", "The remaining notes are on the crystal's structure and ground state.", "The lowest calculated mixture of competing phases rests on the fitted energy of Ni, with which that metal's compounds are usually off by 0.1 eV for each of its atoms, and seldom by over 0.3. Alloys and other metal-rich compounds of Ni are left out in r²SCAN+U, and one of them might lower the mixture.", "The ground state's Fermi level lies about 1.8 eV above a gap of about 1.4 eV, with 1 electron between them for every 20 atoms.", "The crystal comes out as a metal with its U, which suits insulators: a U favours moments, and an order of charges or orbitals that would open a gap can be missed."]}, "run_times": {"this_property": ["HSE06 single point with band energies (20 atoms, 4×4×4 k-mesh, bands at 2 k-points, spin-polarised): 91 s on 16 vCPUs (Intel Xeon).", "HSE06 single point with band energies (20 atoms, 4×4×4 k-mesh, bands at 2 k-points, spin-polarised): 2.2 min on 32 vCPUs (Intel Xeon).", "PBEsol+U single point, 2 runs (20 atoms, 2×2×2 k-mesh, spin-polarised): 8 to 9 s each on 4 vCPUs (AMD EPYC).", "PBEsol+U search for the lowest filling of the orbitals (20 atoms, 2×2×2 k-mesh, spin-polarised, light settings): 22 s on 4 vCPUs (AMD EPYC).", "Together these used 98 vCPU-minutes."]}}